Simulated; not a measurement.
{"material": "amorphous SiO₂/largely crystalline HfO₂ with an oxide layer of 50% Lu and 50% Y", "family": "dipole layers between amorphous silica and largely crystalline hafnia", "design": {"dopant": "Lu", "codopant": "Y", "share": 50}, "added_cations_1e14_per_cm2": {"Lu": 3.63, "Y": 3.63}, "method": "Learned potentials made this structure. NEP89 quenched the two films, and PET-MAD relaxed them, and then, with every mass set to 25 u, melted the middle of the stack at 5000 K, held it at 3200 K for 4.5 ps, cooled it to 1400 K in 9 ps and then to 100 K, and relaxed it. r²SCAN at 500 eV (PAW, Γ point, dipole correction) then relaxed it for up to 12 steps, towards 0.12 eV/Å. Atoms tagged 0 stayed where the potentials put them, and those tagged 2 moved as one body. The undoped stacks' and crystalline oxides' values were calculated beforehand in the DFT code, with the same PAW files. A threshold shift is the vacuum step of a blank, which is the same stack with a layer of HfO₂, less this stack's.", "check_against_measurements": "This method missed its check: for six elements, differences between mean shifts were 0.32 V off, where 0.25 was allowed and predicting no change gives 0.44. That supports a large change's direction, and not its size. The other quantities are unchecked. No measured shift was compared for Lu. Measured with Y alone, in other stacks: −0.14 V for 0.1 nm of its oxide, and −0.22 V for 0.7 nm (Zheng et al., IEEE Transactions on Electron Devices, 2022).", "limits": "There is no silicon channel, gate metal or fixed charge, and the layer was put at the interface by hand. The potentials have no explicit long-range electrostatics. PET-MAD's energies favour large dipoles more than r²SCAN's do, so it probably exaggerates differences between layers. The slab's free faces can set its gap. The melt's height is fixed by an assumed volume for each oxide, which the added thickness mostly repeats.", "note": "This is one small glass. Its step scatters from glass to glass by 0.6 to 1.2 V, depending on the layer, so only the mean of many is a prediction. A state's shares are as the DFT code divides it among the atoms, and another division would give other shares.", "zero_of_the_shifts": "The blank only adds HfO₂ to HfO₂, which should shift nothing, yet its vacuum step lies 0.26 ± 0.05 V from that of the stack with no layer, for an unknown cause. So the zero of these shifts is unsure by about that much, and those from the blank were mostly more negative than the measured ones.", "threshold_shift_of_all_cells_V": {"mean": -0.373, "standard_error": 0.077, "cells": 128, "mean_from_the_stack_with_no_layer": -0.108}, "r2SCAN": {"vacuum_step_hafnia_less_silica_eV": 0.062, "slab_gap_eV": 4.018, "highest_filled_state_shares": {"O": 0.96, "Si": 0.0, "Hf": 0.04, "Y": 0.0, "Lu": 0.0}, "lowest_empty_state_shares": {"O": 0.62, "Si": 0.08, "Hf": 0.17, "Y": 0.08, "Lu": 0.05}, "threshold_shift_V": -1.651, "largest_force_left_eV_per_angstrom": 0.092, "dopants": {"Lu": {"effective_coordination_number": 5.3, "oxygen_bond_angstrom": 2.224, "share_of_its_oxygens_on_Si": 0.47, "share_of_its_oxygens_on_Hf": 0.53}, "Y": {"effective_coordination_number": 5.2, "oxygen_bond_angstrom": 2.26, "share_of_its_oxygens_on_Si": 0.37, "share_of_its_oxygens_on_Hf": 0.63}}, "Si_O_Si_bridges": 42, "oxygens_on_one_Si": 12, "O_O_bonds": 0}, "structure_from_the_learned_potentials": {"cell_angstrom": [10.5, 10.5, 29.0], "elements": "O Si O O Si O O O O O O O Si Si O O Si Si O O Si O O O O O O Si Si O Si Si O Si Si Si O Si O O O Si Si O O O O O Si Si O O Si Si O O O O O O Si O O O O Si O O O O Si O O O O Hf O O Hf O O O O O O O Hf O O O O O O Hf O O O O Hf O O O Hf Hf O O Hf Hf O O O O O O O O Hf O Hf O Hf Hf O Hf O Hf O Hf O Hf Hf O Hf O O Hf O Hf Hf O O Hf O Hf O O Y O O Lu Lu O Y O O O Y Lu O Lu O O Y O", "tags": "11101010001001110000010010011111101100010101111100010010000101001011001012222211221111222121212211221211112221111112122212222121211121212221121111111111111111111111", "positions_angstrom": [[2.296, 4.22, 10.253], [1.831, 7.433, 11.645], [8.581, 7.269, 11.784], [10.174, 3.996, 5.165], [5.629, 4.23, 11.508], [6.128, 1.006, 5.643], [5.46, 1.34, 10.02], [4.032, 7.667, 8.266], [0.287, 7.834, 7.481], [8.171, 8.088, 7.83], [3.523, 1.057, 11.959], [9.475, 1.37, 5.556], [5.433, 10.312, 6.537], [3.472, 3.633, 9.364], [9.75, 8.668, 9.848], [9.002, 9.744, 12.26], [9.619, 8.668, 8.23], [2.504, 10.096, 6.799], [2.319, 4.42, 5.543], [2.261, 8.677, 5.996], [0.765, 8.012, 5.936], [6.848, 7.193, 9.831], [1.303, 0.606, 6.426], [10.314, 9.224, 5.326], [5.908, 7.715, 12.318], [5.412, 8.695, 6.22], [7.575, 3.194, 5.467], [0.886, 4.5, 10.968], [3.936, 0.94, 10.405], [4.872, 4.1, 10.074], [7.293, 4.829, 15.173], [7.171, 1.427, 11.5], [8.483, 1.673, 12.505], [4.936, 7.294, 6.962], [7.018, 6.944, 11.428], [9.124, 0.396, 13.376], [6.409, 2.52, 7.769], [6.594, 1.3, 8.83], [6.242, 6.45, 7.409], [0.042, 1.041, 13.767], [8.523, 5.543, 8.389], [9.607, 8.492, 11.462], [10.264, 0.127, 6.21], [7.801, 1.28, 9.943], [3.19, 1.994, 9.401], [2.251, 7.779, 10.106], [4.664, 4.414, 12.77], [0.591, 8.381, 12.09], [9.132, 2.937, 5.873], [0.816, 5.0, 5.797], [6.099, 10.469, 8.02], [6.805, 5.339, 11.563], [6.217, 2.586, 6.144], [9.75, 4.507, 8.262], [10.253, 4.337, 9.793], [9.269, 3.171, 7.477], [0.504, 5.069, 7.395], [4.152, 6.164, 6.086], [0.719, 6.55, 5.233], [4.026, 9.732, 10.316], [3.755, 4.588, 6.316], [0.491, 3.568, 12.199], [2.544, 9.824, 8.391], [3.454, 4.271, 7.88], [1.12, 5.983, 11.605], [7.463, 6.754, 8.402], [7.27, 3.526, 14.206], [6.395, 2.832, 11.8], [3.888, 0.28, 6.396], [4.923, 3.544, 5.818], [3.256, 8.681, 9.268], [9.679, 10.195, 7.673], [9.597, 10.128, 17.663], [2.819, 2.43, 21.815], [0.093, 2.422, 22.01], [4.223, 7.672, 22.305], [2.851, 0.673, 23.766], [8.103, 0.674, 23.766], [2.374, 4.149, 16.008], [2.275, 0.744, 16.056], [0.087, 5.918, 22.014], [8.097, 4.173, 23.781], [4.083, 0.625, 20.186], [9.869, 2.752, 18.111], [0.93, 3.151, 15.139], [6.354, 6.609, 18.86], [9.47, 4.169, 22.306], [2.847, 4.17, 23.776], [0.412, 0.667, 23.825], [4.349, 1.919, 17.885], [2.81, 5.916, 21.818], [7.519, 1.338, 18.159], [8.06, 5.916, 21.82], [6.192, 2.73, 17.635], [8.07, 2.432, 21.82], [0.094, 9.417, 22.006], [4.258, 0.315, 14.362], [0.922, 8.158, 15.771], [1.561, 2.421, 23.398], [8.1, 7.67, 23.771], [5.876, 9.639, 17.074], [5.658, 7.676, 23.835], [0.247, 4.616, 18.425], [9.849, 9.333, 19.515], [0.967, 5.542, 16.761], [4.276, 8.089, 15.233], [4.223, 4.173, 22.305], [6.812, 2.424, 23.402], [5.34, 9.421, 22.013], [9.035, 7.624, 20.113], [9.432, 0.675, 20.217], [2.001, 3.29, 17.926], [9.43, 4.245, 20.173], [1.49, 5.554, 19.565], [7.01, 3.713, 19.27], [0.408, 7.67, 23.83], [7.736, 10.266, 16.63], [5.663, 0.673, 23.828], [9.475, 7.668, 22.302], [5.656, 4.173, 23.834], [7.922, 5.869, 19.642], [4.229, 0.675, 22.301], [2.848, 7.669, 23.773], [6.807, 5.922, 23.405], [5.344, 2.425, 22.012], [8.55, 2.434, 19.632], [5.336, 5.924, 22.019], [2.922, 9.484, 19.581], [2.818, 9.42, 21.817], [3.366, 5.924, 19.579], [2.655, 7.493, 16.276], [6.069, 1.487, 15.948], [1.56, 9.417, 23.398], [9.157, 5.852, 18.048], [8.07, 9.42, 21.818], [3.132, 2.281, 19.525], [0.406, 4.168, 23.832], [9.48, 0.669, 22.3], [6.81, 9.421, 23.4], [1.744, 0.824, 19.14], [3.906, 7.771, 20.162], [1.556, 5.917, 23.402], [4.029, 4.083, 20.083], [4.263, 0.252, 16.415], [8.31, 0.129, 14.745], [6.783, 4.314, 16.628], [2.203, 1.51, 14.029], [3.673, 6.26, 17.62], [2.899, 5.817, 15.008], [4.656, 9.52, 12.678], [4.503, 6.375, 13.737], [8.88, 5.244, 15.004], [5.909, 7.41, 16.908], [6.295, 0.359, 12.341], [3.122, 7.736, 12.563], [3.685, 2.985, 14.952], [9.724, 6.949, 16.172], [0.709, 1.224, 17.375], [1.137, 8.673, 19.39], [5.488, 2.267, 13.977], [7.959, 8.253, 16.504], [3.324, 9.198, 17.594], [9.634, 3.349, 13.797], [6.299, 6.1, 14.942]]}, "structure_after_r2SCAN": {"cell_angstrom": [10.5, 10.5, 29.0], "elements": "O Si O O Si O O O O O O O Si Si O O Si Si O O Si O O O O O O Si Si O Si Si O Si Si Si O Si O O O Si Si O O O O O Si Si O O Si Si O O O O O O Si O O O O Si O O O O Si O O O O Hf O O Hf O O O O O O O Hf O O O O O O Hf O O O O Hf O O O Hf Hf O O Hf Hf O O O O O O O O Hf O Hf O Hf Hf O Hf O Hf O Hf O Hf Hf O Hf O O Hf O Hf Hf O O Hf O Hf O O Y O O Lu Lu O Y O O O Y Lu O Lu O O Y O", "tags": "11101010001001110000010010011111101100010101111100010010000101001011001012222211221111222121212211221211112221111112122212222121211121212221121111111111111111111111", "positions_angstrom": [[2.349, 4.207, 10.241], [1.87, 7.352, 11.575], [8.687, 7.119, 11.71], [10.174, 3.996, 5.165], [5.744, 4.098, 11.409], [6.128, 1.006, 5.643], [5.456, 1.323, 9.983], [4.032, 7.667, 8.266], [0.287, 7.834, 7.481], [8.171, 8.088, 7.83], [3.576, 1.037, 11.93], [9.475, 1.37, 5.556], [5.433, 10.312, 6.537], [3.502, 3.593, 9.345], [9.786, 8.635, 9.834], [9.004, 9.588, 12.241], [9.619, 8.668, 8.23], [2.504, 10.096, 6.799], [2.319, 4.42, 5.543], [2.261, 8.677, 5.996], [0.765, 8.012, 5.936], [6.865, 7.206, 9.825], [1.303, 0.606, 6.426], [10.314, 9.224, 5.326], [6.036, 7.644, 12.31], [5.412, 8.695, 6.22], [7.575, 3.194, 5.467], [0.92, 4.438, 10.936], [3.951, 0.911, 10.379], [4.933, 4.029, 10.002], [7.393, 4.653, 15.025], [7.339, 1.334, 11.449], [8.668, 1.541, 12.402], [4.936, 7.294, 6.962], [7.105, 6.87, 11.392], [9.277, 0.268, 13.297], [6.409, 2.52, 7.769], [6.594, 1.3, 8.83], [6.242, 6.45, 7.409], [0.228, 0.841, 13.62], [8.523, 5.543, 8.389], [9.673, 8.383, 11.433], [10.264, 0.127, 6.21], [7.848, 1.171, 9.863], [3.194, 1.961, 9.367], [2.21, 7.742, 10.03], [4.787, 4.184, 12.684], [0.66, 8.322, 12.058], [9.132, 2.937, 5.873], [0.816, 5.0, 5.797], [6.099, 10.469, 8.02], [6.843, 5.28, 11.473], [6.217, 2.586, 6.144], [9.75, 4.507, 8.262], [10.273, 4.296, 9.772], [9.269, 3.171, 7.477], [0.504, 5.069, 7.395], [4.152, 6.164, 6.086], [0.719, 6.55, 5.233], [4.034, 9.693, 10.301], [3.755, 4.588, 6.316], [0.556, 3.48, 12.144], [2.544, 9.824, 8.391], [3.454, 4.271, 7.88], [1.115, 5.93, 11.557], [7.463, 6.754, 8.402], [7.4, 3.342, 14.074], [6.632, 2.776, 11.628], [3.888, 0.28, 6.396], [4.923, 3.544, 5.818], [3.242, 8.667, 9.258], [9.679, 10.195, 7.673], [9.7, 9.888, 17.48], [3.003, 2.178, 21.56], [0.277, 2.169, 21.754], [4.407, 7.419, 22.05], [3.035, 0.42, 23.511], [8.287, 0.421, 23.511], [2.542, 4.025, 15.89], [2.405, 0.506, 15.906], [0.271, 5.666, 21.759], [8.281, 3.92, 23.526], [4.227, 0.374, 19.935], [9.965, 2.542, 17.833], [1.087, 2.966, 15.049], [6.469, 6.391, 18.634], [9.654, 3.916, 22.05], [3.031, 3.918, 23.52], [0.596, 0.414, 23.57], [4.465, 1.716, 17.7], [2.994, 5.663, 21.563], [7.597, 1.123, 18.026], [8.244, 5.664, 21.564], [6.297, 2.548, 17.486], [8.254, 2.18, 21.564], [0.277, 9.164, 21.751], [4.399, 0.169, 14.254], [1.04, 7.982, 15.562], [1.744, 2.168, 23.142], [8.284, 7.417, 23.515], [5.98, 9.449, 16.924], [5.842, 7.424, 23.58], [0.365, 4.408, 18.208], [9.989, 9.088, 19.326], [1.078, 5.383, 16.558], [4.379, 7.901, 14.999], [4.407, 3.92, 22.05], [6.996, 2.172, 23.147], [5.523, 9.168, 21.758], [9.186, 7.369, 19.866], [9.614, 0.462, 19.973], [2.109, 3.085, 17.77], [9.625, 4.001, 19.933], [1.629, 5.384, 19.302], [7.183, 3.532, 19.086], [0.592, 7.417, 23.575], [7.833, 10.09, 16.499], [5.847, 0.42, 23.572], [9.659, 7.415, 22.047], [5.84, 3.92, 23.579], [8.029, 5.617, 19.402], [4.413, 0.422, 22.046], [3.032, 7.417, 23.517], [6.991, 5.669, 23.15], [5.528, 2.173, 21.757], [8.711, 2.201, 19.404], [5.52, 5.672, 21.764], [3.06, 9.231, 19.362], [3.001, 9.167, 21.562], [3.511, 5.666, 19.334], [2.755, 7.295, 16.062], [6.212, 1.307, 15.812], [1.743, 9.164, 23.142], [9.253, 5.612, 17.817], [8.253, 9.167, 21.563], [3.236, 2.039, 19.331], [0.589, 3.916, 23.576], [9.664, 0.416, 22.045], [6.994, 9.169, 23.144], [1.877, 0.575, 18.923], [4.052, 7.515, 19.897], [1.74, 5.664, 23.146], [4.2, 3.831, 19.829], [4.382, 0.078, 16.292], [8.485, 0.09, 14.68], [6.874, 4.129, 16.469], [2.338, 1.378, 13.928], [3.758, 5.919, 17.335], [2.968, 5.64, 14.757], [4.757, 9.383, 12.617], [4.604, 6.204, 13.564], [8.976, 5.086, 14.867], [6.007, 7.235, 16.708], [6.384, 0.32, 12.27], [3.226, 7.597, 12.402], [3.839, 2.821, 14.887], [9.829, 6.801, 16.009], [0.81, 0.993, 17.175], [1.27, 8.435, 19.124], [5.604, 2.112, 13.85], [8.04, 8.078, 16.275], [3.475, 8.925, 17.379], [9.772, 3.198, 13.78], [6.392, 5.904, 14.759]]}, "run_times": ["melt and quench of 2 cells with the learned potential PET-MAD, 64 runs (164 atoms): 2,047 to 5,212 s each on 4 vCPUs (AMD EPYC, Intel Xeon).", "r²SCAN relaxation, 128 runs (164 atoms): 135 to 1,045 s each on 16 vCPUs (AMD EPYC, Intel Xeon).", "HSE06 single point, 4 runs (164 atoms): 810 to 1,024 s each on 16 vCPUs (Intel Xeon)."]}